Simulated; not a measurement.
{"formula": "Y4PdAl3", "space_group": "P4/mmm", "property": "Bader charges", "method": {"name": "r²SCAN, with Bader's analysis of the density", "program": "our DFT code", "known_error": "In our tests on over 100 crystals, our DFT code's and VASP's mean charges of an element differed by 0.01 e in the median, and by about 0.3 e at most, in perchlorates, where our DFT code's match a calculation with all the electrons."}, "notes": ["Sites are numbered by element in the order of the structure's list, and are given only where an element's atoms differ by 0.05 e or more.", "A Bader charge is not an oxidation state: in a salt it's usually smaller, and in an alloy it also counts how the atoms share the space.", "Our own script averages the atoms' charges, and gives any maximum of the density on a bond between two like atoms of a non-metal or metalloid to those atoms.", "Electrons between the atoms, as in an electride, count as an atom's unless the density has a maximum there."], "structure": {"cell": {"a": 3.578, "c": 14.332}, "sites": [["Y", "2g", 0, 0, 0.1176], ["Y", "2g", 0, 0, 0.3726], ["Pd", "1c", 0.5, 0.5, 0], ["Al", "1d", 0.5, 0.5, 0.5], ["Al", "2h", 0.5, 0.5, 0.2461]], "relaxed_in": "r²SCAN", "starting_structure": "a calculated one from the Alexandria database"}, "values": {"mean_charges_e": {"Y": 1.43, "Pd": -1.76, "Al": -1.33}, "charges_of_unlike_sites_e": {"Y1": 1.52, "Y2": 1.35}, "mean_basin_volumes_Å3": {"Y": 17.1, "Pd": 28.4, "Al": 28.9}}, "ground_state": {"method": "r²SCAN", "program": "our DFT code", "energy_above_hull_meV_per_atom": 42, "magnetic_order": "none"}, "run_times": {"this_property": ["Our DFT code, r²SCAN single point with Bader charges (8 atoms, 484 k-points): 16 s on 4 vCPUs (AMD EPYC)."]}}